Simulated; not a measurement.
{"formula": "Cs2Hg3S4", "space_group": "Ibam", "property": "the gap, split-off energies, and Rashba and valley splittings of an insulator", "method": {"name": "a study of the band edges with spin–orbit coupling, starting from the crystal as relaxed in r²SCAN+rVV10", "program": "dft", "settings": {"functional": "r2SCAN"}, "run_in": "r²SCAN with spin–orbit coupling", "as_run": ["The DFT code calculated the crystal again in r²SCAN with spin–orbit coupling, self-consistently and with no atom moved."], "in_general": "The DFT code finds the band edges self-consistently with spin–orbit coupling, on the ground state's structure. A Rashba or other linear coefficient is half the slope at which the spins' branches part, from where time reversal joins them. In r²SCAN, split-off energies lie typically 5% under the measurements in Carrier and Wei (arXiv:cond-mat/0403409). One giant Rashba splitting matches Sakano's photoemission (arXiv:1205.3005). The gaps are too narrow. The DFT code gives the levels and spins. Our own scripts take their differences and slopes, and take the crystal field out of a split-off energy by Hopfield's model."}, "notes": ["The DFT code calculated the crystal again in r²SCAN with spin–orbit coupling, self-consistently and with no atom moved.", "The crystal has an inversion, which with time reversal keeps every level twofold, so no band's spins are split."], "structure": {"cell": {"a": 6.252, "b": 11.627, "c": 14.379}, "sites": [["Cs", "8j", 0.2407, 0.3799, 0], ["Hg", "4a", 0, 0, 0.25], ["Hg", "8g", 0, 0.3431, 0.25], ["S", "16k", 0.2215, 0.1326, 0.1414]], "relaxed_in": "r²SCAN+rVV10", "starting_structure": "a measured one from the Crystallography Open Database"}, "values": {"band_gap_with_spin–orbit_coupling_in_r²SCAN_in_eV": 2.29, "split-off_energy_of_the_valence_edge_in_r²SCAN_in_eV": null, "spin_splitting_at_the_valence_edge_in_r²SCAN_in_meV": 0, "linear_coefficient_of_the_valence_edge's_spin_splitting_in_r²SCAN_in_eV_Å": 0, "share_of_Rashba's_pattern_in_the_valence_edge's_spins_in_r²SCAN_in_%": 0, "share_of_the_valence_edge's_spins_on_one_axis_in_r²SCAN_in_%": null, "overall_share_of_the_valence_edge's_spins_on_one_axis_in_r²SCAN_in_%": null, "split-off_energy_of_the_conduction_edge_in_r²SCAN_in_eV": null, "spin_splitting_at_the_conduction_edge_in_r²SCAN_in_meV": 0, "linear_coefficient_of_the_conduction_edge's_spin_splitting_in_r²SCAN_in_eV_Å": 0, "share_of_Rashba's_pattern_in_the_conduction_edge's_spins_in_r²SCAN_in_%": 0, "share_of_the_conduction_edge's_spins_on_one_axis_in_r²SCAN_in_%": null, "overall_share_of_the_conduction_edge's_spins_on_one_axis_in_r²SCAN_in_%": null, "valley_splitting_of_the_valence_edge_in_r²SCAN_in_meV": 0}, "notes_on_the_results": {"notes": ["Band gap with the coupling: 2.29 eV, indirect, from a point near k = (0.15, 0, 0) to Γ, against 2.30 eV without it. At the conduction edge's k-point the direct gap is only 2.3 meV wider. Here k is in the reciprocal axes of the conventional cell.", "Without the coupling, neither edge is a threefold level that lies clear of the other bands, so no split-off energy is given."]}, "run_times": {"this_calculation": ["r²SCAN single point, 2 runs (18 atoms): 14 s (24 k-points) and 23 s (80 k-points) on 4 vCPUs (AMD EPYC).", "r²SCAN single point with band energies, 2 runs (18 atoms, 24 k-points): 8 s (bands at 59 k-points) and 9 s (bands at 19 k-points) on 16 vCPUs (AMD EPYC).", "r²SCAN+SOC single point with band energies (18 atoms, 24 k-points, with a search for the band edges over many further k-points): 41 s on 16 vCPUs (AMD EPYC).", "Together these used 18 vCPU-minutes."]}}